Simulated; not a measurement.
{"formula": "Sr2CoO4", "space_group": "Cmce", "property": "electric field gradients and quadrupole couplings", "method": {"name": "r²SCAN+U (U = 2.3 eV on Co)", "program": "dft", "known_error": "In our tests on 74 crystals, none a known magnet or with a U, 83 quadrupole couplings lay typically 10% from the measured ones, but small ones can be far off, and in four salts with nearly degenerate d orbitals Fe's Mössbauer splittings were mostly 1.6 to 3 times too large."}, "notes": ["The gradients are for atoms at rest. Vzz is the tensor's principal value of largest size. A coupling is the size of eQVzz/h, for the isotope's tabulated quadrupole moment Q (Stone, IAEA, INDC(NDS)-0833, 2021). A site's number counts its element's sites in the structure's order.", "The gradients are those of the magnetic state, whose order, uneven filling of the orbitals or slight distortion can give a site a gradient or an asymmetry that the structure's symmetry forbids. Where it makes a site's atoms differ, the largest is given. An NQR line leaves out the hyperfine field of that order, which would split it.", "The remaining notes are on the crystal's structure and ground state.", "In our tests on oxides, the gap in r²SCAN with a U missed measured ones by 0.5 eV on average, and was about as often too wide as too narrow.", "r²SCAN+U can choose the wrong magnetic order, or give one to a crystal that really has none."], "caution": "The crystal's structure or ground state is in some doubt; see the notes after the results.", "structure": {"cell": {"a": 12.538, "b": 5.415, "c": 5.415}, "sites": [["Sr", "8d", 0.3552, 0, 0], ["Co", "4a", 0, 0, 0], ["O", "8d", 0.1585, 0, 0], ["O", "8f", 0, 0.2301, 0.2301]], "relaxed_in": "r²SCAN+U (U = 2.3 eV on Co)", "starting_structure": "a calculated one from the Alexandria database"}, "values": {"sites": {"Sr": {"Vzz_1e21_V_per_m2": -1.18, "asymmetry": 0.0, "isotope": "87Sr", "quadrupole_coupling_size_MHz": 8.73, "highest_NQR_line_MHz": 1.46}, "Co": {"Vzz_1e21_V_per_m2": 9.51, "asymmetry": 0.35, "Vzz_axis": "towards a neighbouring O", "isotope": "59Co", "quadrupole_coupling_size_MHz": 96.6, "highest_NQR_line_MHz": 20.4}, "O1": {"Vzz_1e21_V_per_m2": 9.61, "asymmetry": 0.04, "isotope": "17O", "quadrupole_coupling_size_MHz": 5.95, "highest_NQR_line_MHz": 1.78}, "O2": {"Vzz_1e21_V_per_m2": 9.37, "asymmetry": 0.43, "isotope": "17O", "quadrupole_coupling_size_MHz": 5.8, "highest_NQR_line_MHz": 1.68}}}, "ground_state": {"method": "r²SCAN+U", "program": "dft", "energy_above_hull_meV_per_atom": 0, "magnetic_order": "ferromagnetic", "kind_of_order_is_decided_in_this_method": false}, "notes_on_the_results": {"notes": ["By Löwdin's projections, Co's d orbitals hold 6.94 electrons, and dxy + dx²−y² − (dxz + dyz)/2 − dz² is +0.67, with z along the axis of Vzz. These counts move charge from anions to cations, so they compare only between sites with like neighbours, and to about 0.03 electron. A positive imbalance makes Vzz more positive, but uneven p orbitals, which aren't counted, often outweigh it.", "The remaining notes are on the crystal's structure and ground state.", "The crystal's relaxation began in space group C2/m with 28 atoms in the primitive cell, and ended within 0.03 Å of the higher symmetry of space group Cmce.", "The magnetic order is undecided, since the lowest states are too close to rank with confidence.", "The electrons with a U may settle in several states, and this is the lowest that a search found in this cell."]}, "run_times": {"this_property": ["r²SCAN+U single point with electric field gradients (28 atoms, 135 k-points, spin-polarised): 34 s on 16 vCPUs (AMD EPYC).", "r²SCAN+U single point (28 atoms, 135 k-points, spin-polarised): 45 s on 16 vCPUs (AMD EPYC).", "Together these used 21 vCPU-minutes."]}}